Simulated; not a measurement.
{"formula": "La3Al11", "space_group": "Immm", "property": "electric field gradients and quadrupole couplings", "method": {"name": "r²SCAN", "program": "dft", "known_error": "In our tests on 74 crystals, 83 quadrupole couplings of various elements lay typically 10% from the measured ones, and within 25% four times in five, though small ones can be far off."}, "notes": ["The gradients are for atoms at rest. Vzz is the tensor's principal value of largest size. A coupling is the size of eQVzz/h, for the isotope's tabulated quadrupole moment Q (Stone, IAEA, INDC(NDS)-0833, 2021). A site's number counts its element's sites in the structure's order."], "caution": "Some of these results are doubtful; see the notes after them.", "structure": {"cell": {"a": 4.435, "b": 10.065, "c": 13.167}, "sites": [["La", "2a", 0, 0, 0], ["La", "4i", 0, 0, 0.3166], ["Al", "2d", 0.5, 0, 0.5], ["Al", "4h", 0, 0.2164, 0.5], ["Al", "8l", 0, 0.2742, 0.1358], ["Al", "8l", 0, 0.3663, 0.3338]], "relaxed_in": "r²SCAN", "starting_structure": "a calculated one from the Materials Project"}, "values": {"sites": {"La1": {"Vzz_1e21_V_per_m2": -1.96, "asymmetry": 0.72, "isotope": "139La", "quadrupole_coupling_size_MHz": 9.78, "highest_NQR_line_MHz": 1.98}, "La2": {"Vzz_1e21_V_per_m2": 2.62, "asymmetry": 0.58, "isotope": "139La", "quadrupole_coupling_size_MHz": 13.0, "highest_NQR_line_MHz": 2.69}, "Al1": {"Vzz_1e21_V_per_m2": -1.87, "asymmetry": 0.86, "Vzz_axis": "along c", "isotope": "27Al", "quadrupole_coupling_size_MHz": 6.63, "highest_NQR_line_MHz": 1.79}, "Al2": {"Vzz_1e21_V_per_m2": 1.2, "asymmetry": 0.6, "Vzz_axis": "along a", "isotope": "27Al", "quadrupole_coupling_size_MHz": 4.25, "highest_NQR_line_MHz": 1.2}, "Al3": {"Vzz_1e21_V_per_m2": 1.57, "asymmetry": 0.89, "Vzz_axis": "at 77° to its shortest bond (to Al)", "isotope": "27Al", "quadrupole_coupling_size_MHz": 5.56, "highest_NQR_line_MHz": 1.5}, "Al4": {"Vzz_1e21_V_per_m2": 0.57, "asymmetry": 0.37, "Vzz_axis": "at 62° to its shortest bond (to Al)", "isotope": "27Al", "quadrupole_coupling_size_MHz": 2.01, "highest_NQR_line_MHz": 0.589}}}, "ground_state": {"method": "r²SCAN", "program": "dft", "energy_above_hull_meV_per_atom": 0, "magnetic_order": "none"}, "notes_on_the_results": {"notes": ["By Löwdin's projections, Al1's p orbital along the axis of Vzz holds 0.73 electrons, and the two across it 0.63 each on average; Al2's p orbital along the axis of Vzz holds 0.67 electrons, and the two across it 0.73 each on average; Al3's p orbital along the axis of Vzz holds 0.66 electrons, and the two across it 0.73 each on average. These counts move charge from anions to cations, so they compare only between sites with like neighbours, and to about 0.03 electron. So small an imbalance says little about the gradient.", "At La1 and La2, a coarser mesh of k-points may change the gradient by up to a quarter, or by 0.04 × 10²¹ V/m² where it is small.", "Where the asymmetry is near 1, Vzz's sign and axis say little."]}, "run_times": {"this_property": ["r²SCAN single point with electric field gradients, 2 runs (14 atoms): 3 s (288 k-points) and 10 s (675 k-points) on 16 vCPUs.", "r²SCAN single point (14 atoms, 288 k-points): 11 s on 16 vCPUs (AMD EPYC).", "Together these used 6.4 vCPU-minutes."]}}